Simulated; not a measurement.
{"formula": "Er5Ru2O12", "space_group": "C2/m", "property": "effective masses", "method": {"name": "r²SCAN without spin–orbit coupling or phonons, as the bare bands' conductivity masses, averaged over each edge's carriers at 300 K", "program": "Our DFT code and BoltzTraP2 26.3.1"}, "notes": ["A carrier's mass is the harmonic mean over directions.", "The distance to the next band is the least at one k-point, among the states within 0.1 eV of the edge.", "The masses are averaged over magnetic domains.", "Real 4f levels, which are left out, can lie within the gap, and then take the place of a band edge.", "The moments are held in their order, which a real crystal may have lost at 300 K. Another order, even of nearly the same energy, can halve or double a heavy mass.", "Values are capped at 50 mₑ. A heavier mass is only rough, and the interpolation's noise can make it far too light.", "The remaining notes are on the crystal's structure and ground state.", "Er is calculated as trivalent, with its 4f electrons held in the core, so their moment and levels are left out. Its PAW file is pslibrary's, regenerated with an added f projector that was set by agreement with VASP.", "r²SCAN can choose the wrong magnetic order, or give one to a crystal that really has none."], "caution": "Some of these results are doubtful; see the notes after them.", "structure": {"cell": {"a": 12.166, "b": 5.734, "c": 7.241, "beta": 107.52}, "sites": [["Er", "2a", 0, 0, 0], ["Er", "4i", 0.3022, 0, 0.1394], ["Er", "4i", 0.3105, 0, 0.6725], ["Ru", "4h", 0, 0.236, 0.5], ["O", "4i", 0.0005, 0, 0.3047], ["O", "4i", 0.4995, 0, 0.3144], ["O", "8j", 0.1532, 0.2511, 0.0738], ["O", "8j", 0.1653, 0.2593, 0.5841]], "relaxed_in": "r²SCAN", "starting_structure": "a calculated one from the Alexandria database"}, "values": {"electron_mass_mₑ": 7.1, "electron_masses_by_direction_mₑ": {"at 4° from a": 3.4, "along b": 14, "at 4° from the normal to the ab plane": 17}, "electron_density_of_states_mass_mₑ": 7.1, "effective_density_of_conduction_states_at_300_K_per_cm3": 4.7e+20, "distance_to_the_next_conduction_band_of_its_spin_eV": 0.05, "hole_mass_mₑ": 11, "hole_masses_by_direction_mₑ": {"along b": 4.8, "at 2° from c": 17, "at 2° from the normal to the bc plane": "over 50"}, "hole_density_of_states_mass_mₑ": 9.9, "effective_density_of_valence_states_at_300_K_per_cm3": 7.8e+20, "distance_to_the_next_valence_band_of_its_spin_eV": 0.01}, "ground_state": {"method": "r²SCAN", "program": "our DFT code", "energy_above_hull_meV_per_atom": 0, "magnetic_order_without_4f_moments": "antiferromagnetic"}, "notes_on_the_results": {"notes": ["Holes: 4.75 mₑ along b, 16.6 at 2° from c and 210 at 2° from the normal to the bc plane, with a harmonic mean of 10.9. Their density-of-states mass, with all bands and valleys, is 9.85 mₑ. At the edge's own wavevector, the next band of its spin lies 0.22 eV lower. Among the states within 0.1 eV of the edge, that vertical distance falls to about 0.01 eV.", "HSE06 puts a band edge in another valley, so the masses may differ from these.", "The gap of these bands, 1.24 eV, is well under HSE06's, 2.32, so their edges may be other states than the real ones, or have other shapes.", "The magnetic cell is twice as large as the crystal's primitive cell. That folds the bands, so the next band can be the same one, brought from another wavevector.", "The remaining notes are on the crystal's structure and ground state.", "Without a U, the gap in r²SCAN of a compound with moments on an open d shell can be several times too narrow.", "The ground state leaves out spin–orbit coupling, which is strong on Ru, and can change or remove the moments, and with them the order and any gap."], "on_the_method": {"known_error": "We have no test on magnets or on bands as narrow as its electrons' and holes', whose masses depend strongly on the functional, and whose real carriers often hop as small polarons."}}, "run_times": {"this_property": ["Our DFT code, r²SCAN single point with band energies, 5 runs (38 atoms, 200 k-points, spin-polarised): from 3.1 min (bands at 55 k-points) to 6.9 min (bands at 320 k-points) on 16 vCPUs (Intel Xeon), summing to 23 min.", "BoltzTraP2, band interpolation and Boltzmann transport (38 atoms, 20 bands, 346 irreducible k-points): 8 s on 4 vCPUs (AMD EPYC).", "Together these used 6.1 vCPU-hours."]}}